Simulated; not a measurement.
{"formula": "HfB2O5", "space_group": "P2_1/c", "property": "relaxed structure and ground state", "method": {"name": "r²SCAN", "program": "dft", "spin_orbit_shift_from": {"band gap": "r²SCAN+SOC", "formation energy": "r²SCAN+SOC"}, "in_general": "The crystal is relaxed with density functional theory in a plane-wave PAW code, using r²SCAN, a meta-GGA functional, with spin. DFT starts from a learned potential's guess (PET-MAD or PET-OMat) where that lies near the starting structure, and from the starting structure too where the guess goes far. A few collinear magnetic orders are tried wherever a moment survives, and the relaxation keeps the starting symmetry unless such an order lowers it. All this is at 0 K, for perfectly ordered crystals, without zero-point energy, spin–orbit coupling, a Hubbard U or long-range dispersion forces.", "caveats": ["In tests, the formation energies of hafnium's oxides and nitrides differed by up to 0.07 eV per atom between programs that used the same functional."]}, "structure": {"cell": {"a": 4.384, "b": 6.906, "c": 8.97, "beta": 90.72}, "sites": [["Hf", "4e", 0.0012, 0.1123, 0.1707], ["B", "4e", 0.4643, 0.0869, 0.6664], ["B", "4e", 0.4727, 0.7293, 0.5764], ["O", "4e", 0.2132, 0.5903, 0.8206], ["O", "4e", 0.2315, 0.5971, 0.532], ["O", "4e", 0.3051, 0.1551, 0.8082], ["O", "4e", 0.3294, 0.6047, 0.1503], ["O", "4e", 0.3471, 0.2217, 0.5547]], "relaxed_in": "r²SCAN", "starting_structure": "a calculated one from the Materials Project", "before_relaxation": {"space_group": "P2_1/c", "cell": {"a": 4.373, "b": 6.889, "c": 8.959, "beta": 90.62}, "sites": [["Hf", "4e", 0.0008, 0.1119, 0.1705], ["B", "4e", 0.464, 0.0869, 0.6668], ["B", "4e", 0.4731, 0.7287, 0.5762], ["O", "4e", 0.2123, 0.5904, 0.8201], ["O", "4e", 0.2306, 0.5965, 0.5317], ["O", "4e", 0.3034, 0.155, 0.8086], ["O", "4e", 0.329, 0.6052, 0.1508], ["O", "4e", 0.3464, 0.2224, 0.5553]]}}, "values": {"volume_Å3_per_atom": 8.49, "density_g_per_cm3": 6.85, "formation_energy_eV_per_atom": -3.04, "cohesive_energy_eV_per_atom": 7.16, "band_gap_eV": 5.01, "least_direct_gap_eV": 5.14, "formation_energy_with_spin_orbit_eV_per_atom": -3.037, "band_gap_with_spin_orbit_eV": 5.0, "magnetic_order": "none"}, "notes_on_the_results": {"notes": ["Relaxed HfB₂O₅: space group P2_1/c, 32 atoms in the primitive cell, 8.49 Å³ per atom, 6.85 g/cm³", "Neighbours: Hf has 8 O at 2.08 to 2.42 Å [2 more O at 3.25 to 3.33 Å]. B1 and B2 have 4 O at 1.42 to 1.53 Å. O1 and O2 have 1 B at 1.42 to 1.45 Å and 2 Hf at 2.08 to 2.26 Å. O3 has 2 B at 1.50 and 1.53 Å (112° apart) and 2 Hf at 2.29 and 2.42 Å. O4 and O5 have 2 B at 1.46 to 1.47 Å (121 to 125° apart) and 1 Hf at 2.18 Å. The shortest Hf–Hf distance is 3.43 Å.", "Formation energy: −3.040 eV per atom, from hcp Hf (space group P6_3/mmc), α-rhombohedral B (space group R-3m) and O₂ molecules.", "Magnetism: no moments survive from a start with parallel spins.", "Band gap (r²SCAN): 5.01 eV, indirect, from the zone-boundary point k = (0.5, 0, 0) to Γ. The least direct gap is 5.14 eV, at a point near k = (0.03, 0.19, −0.11). Here k is in the reciprocal axes of the conventional cell.", "Band gap in r²SCAN, with spin–orbit coupling: 5.00 eV, against 5.01 eV without it. With it the least direct gap is 5.14 eV.", "In r²SCAN the coupling raises the formation energy by 0.003 eV per atom, to −3.037."]}, "run_times": {"this_calculation": ["The learned potential PET-MAD, first guess at the structure, which DFT may not use (32 atoms): 17 s on 4 vCPUs (Intel Xeon).", "r²SCAN single point, 2 runs (32 atoms): 6 s (36 k-points, spin-polarised) and 17 s (144 k-points) on 16 vCPUs.", "r²SCAN single point (32 atoms, 24 k-points): 12 s on 4 vCPUs (AMD EPYC).", "r²SCAN relaxation (32 atoms, 36 k-points, 5 steps): 6 s on 16 vCPUs (AMD EPYC).", "r²SCAN single point with band energies, 3 runs (32 atoms, 36 k-points): from 5 s (bands at 17 k-points) to 16 s (bands at 93 k-points) on 16 vCPUs (AMD EPYC), summing to 30 s.", "r²SCAN+SOC single point with band energies (32 atoms, 24 k-points, bands at 13 k-points): 41 s on 16 vCPUs (Intel Xeon).", "Together these used 29 vCPU-minutes."]}}